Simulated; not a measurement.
{"step": "H2O* + F* → HF* + OH*", "covered_by": "F*, 14 in the cell, or 13.6 a nm²", "face": "Ir(111)", "about": "Part of a network of reactions for the thermal atomic layer deposition of Ir on itself. The slab was cut from the crystal at rev-vdW-DF2's lattice (a = 3.859 Å), and is 11.1 Å thick, with its lowest 67% of atoms held. In rev-vdW-DF2's tests of this slab with Cl, CO and an adatom, a finer k-mesh than the energies' moved an energy of adsorption by up to 0.02 eV (1.0%), a wider cell (where the site was the same) by 0.05 eV (2.3%), and more held layers by 0.06 eV (2.9%), where the percentages are of those energies' mean size.", "method": "Plane-wave PAW DFT in our DFT code. rev-vdW-DF2 made the structures and vibrations, from starts that learned potentials proposed, and r²SCAN+rVV10, optB88-vdW and RPBE are single points on those structures. optB88-vdW is close kin to rev-vdW-DF2, so their agreement shows little. RPBE has no dispersion, so it binds large fragments too weakly, to the slab and to each other. A star marks what is adsorbed. Energies are electronic, with no zero-point energy unless they say so. PET-MAD ran with D3 dispersion. The slab is Ir96, with its lowest 64 atoms held, in a cell of 1.03 nm² by 27.5 Å, with a dipole correction. Its k-mesh is 2×2 shifted for structures and 3×3 shifted for energies, which are extrapolated from a Gaussian smearing of 0.2 eV. Each energy had a search for lower electronic states. rev-vdW-DF2's also tested for a magnet, and the other methods have spin only where it found one. In a bond or a structure the slab's atoms are marked (s) and the layer's (l), and z is from the slab's highest atom under the layer alone. Atoms count as bonded within 1.22 times the sum of their covalent radii plus 0.1 Å, and hollows of different stacking aren't told apart. Wavenumbers are with the slab held still, so by the reduced mass the stretch of a bond to one of its atoms is too low, by up to about half where that atom is much the lighter. The layer is held still too, so the stretch of a heavy atom's bond to one of its light atoms can be several times too low. The layer's copies are spectators, and whatever the equation names is added to them. Every structure has that same count, which stay whole on the slab but are arranged anew, and its energy is taken against the layer alone, as its own search arranged it, which needn't be the lowest way. What is added can squeeze the spectators into the rest of a small cell, which can cost more than on a wide face at this coverage. Only a metal atom that is added, bare or in a complex, may bond to spectators, and not if one of its ligands is their like. Any other bond to one counts as another species, and so as another step. Whether such a layer would form, or last at a process's temperature, isn't tested here. Each reactant and product is at its lowest found, in a cell of its own with the whole layer.", "the_layer_alone_in_rev-vdW-DF2": {"copies_by_their_bonds": {"F to 1 Ir": 14}}, "search": "The learned potential PET-MAD began 18 scans and 40 guesses with the bonds half made, tried tops in 80 further arrangements of the spectators, and refined the lowest. DFT tried 1 of its lowest paths, and a lower one may exist. Moves between sites, of the spectators too, are taken to be faster than the step.", "known_errors": ["Against 15 barriers of small molecules on Ru, Rh, Ir and NiAl, derived from measurements (three are those of functionals that match molecular beams, one of them RPBE), the mean absolute error was 0.41 eV (46% of the mean size) in rev-vdW-DF2, 0.50 (55%) in r²SCAN+rVV10, 0.35 (39%) in optB88-vdW and 0.16 (18%) in RPBE. On average rev-vdW-DF2 put the 7 from the gas 0.56 eV (77%) too low, the 5 splittings on the surface 0.29 eV (31%) too low and the 3 recombinations 0.28 eV (22%) too high. In rev-vdW-DF2, 29 differences between them of over 0.2 eV (0.87 on average) were 58% off, and 86% had the right sign. So rev-vdW-DF2 missed our pass mark (0.2 eV and 25%, with differences under 50% off and 85% right in sign). RPBE met it. Trends between faces are barely tested. No measured case had a halogen, a precursor or a large ligand, or was on Mo or a silicide.", "That check is of clean faces. Among spectators only two values were checked, water's binding among O on Ru and CO's barrier to burning among O on Rh (with 0.44 of a layer, against the measured 0.5), and the mean absolute error was 0.18 eV (20% of the mean size) in rev-vdW-DF2, 0.33 (37%) in r²SCAN+rVV10, 0.18 (21%) in optB88-vdW and 0.27 (30%) in RPBE. These are too few for a pass.", "A lower arrangement may exist. A fragment that is no step's reactant has seldom had such a start.", "Of 161 random states and tops on covered faces, a search twice as long from another seed found one lower by over 0.1 eV for 29 (18%), by 1.12 eV at most, and only a higher one for 25. It found one for 1 of the 2 that had none.", "In 14 random cases with no spin in the narrower cells, VASP's r²SCAN+rVV10 gave the saddles' heights over their two ends within 0.008 eV of this program's on average (1.0% of their mean size), and 0.04 eV at worst."], "outcome": "The top is a saddle that was converged on DFT's forces, with a negative curvature along its mode. DFT relaxations from its two sides gave the structures before and after it. Those could stop at 0.05 eV/Å, so either may be a shelf and no true minimum.", "top_above_the_reactants_eV": {"covered": {"rev-vdW-DF2": 0.62, "r²SCAN+rVV10": 0.66, "optB88-vdW": 0.62, "RPBE": 0.64, "range": "0.04 eV, 6% of their mean size (0.04 eV without RPBE)"}, "clean": {"rev-vdW-DF2": 0.3, "r²SCAN+rVV10": 0.39, "optB88-vdW": 0.31, "RPBE": 0.22}}, "rise_of_the_top_from_the_clean_face_eV": {"rev-vdW-DF2": -1.06, "r²SCAN+rVV10": -1.28, "optB88-vdW": -1.07, "RPBE": -0.45, "range": "0.83 eV, 86% of their mean size (0.22 eV without RPBE)", "signs": "agree"}, "rates": {"about": "By transition-state theory, at kT/h over the highest in free energy of the top and the two sides, with no tunnelling, diffusion or count of equivalent paths. Where two fragments meet, a constant is per site, and is to be multiplied by both coverages. The adsorbate's atoms vibrate harmonically on a rigid slab, with imaginary modes and those under 50 cm⁻¹ raised to that, which understates the entropy of what is loosely bound. They leave out the layer's own vibrations and the entropy of its arrangements. The products apart have no energy here, so no rise to them is counted.", "°C": [200, 300, 400], "forward": {"rev-vdW-DF2_zero_point_change_to_the_top_eV": -0.08, "rev-vdW-DF2_prefactor_over_the_top_at_300_°C_per_s": "1.2e+13", "log10_rate_constant_per_s": {"rev-vdW-DF2": [7.3, 8.4, 9.1], "r²SCAN+rVV10": [6.8, 8.0, 8.8], "optB88-vdW": [7.3, 8.4, 9.1], "RPBE": [7.1, 8.2, 9.0], "range": [0.5, 0.4, 0.3], "range_without_RPBE": [0.5, 0.4, 0.3]}}}, "in_rev-vdW-DF2": {"apart": {"H2O*": "O to 1 Ir", "F*": "F to 1 Ir", "OH*": "O to 2 Ir"}, "along_the_path": {"before": {"eV_against_the_top_on_the_structures_mesh": -0.68, "parting_O1–H2_Å": 1.0, "forming_H2–F4_Å": 1.71, "bonded": "O to 1 Ir; F to 1 Ir"}, "top": {"eV_against_the_top_on_the_structures_mesh": 0.0, "parting_O1–H2_Å": 1.93, "forming_H2–F4_Å": 0.98, "bonded": "O to 1 Ir; F to 1 Ir"}, "after": {"eV_against_the_top_on_the_structures_mesh": -0.14, "parting_O1–H2_Å": 2.44, "forming_H2–F4_Å": 1.06, "bonded": "O to 1 Ir; F to 1 Ir"}}, "at_the_top": {"bonds_to_the_slab_Å": {"O1–Ir(s)": [1.92], "F4–Ir(s)": [2.17]}, "own_bonds_Å": {"O1–H3": 0.99, "H2–F4": 0.98}, "bader_charge_e": -0.14, "bader_charges_e": {"O1": -0.87, "H2": 0.74, "H3": 0.62, "F4": -0.63}, "work_function_eV": {"the_layer_alone": 8.56, "with_it": 8.12}, "wavenumbers_cm-1": "511i 185 209 249 276 316 345 595 949 1029 3162 3321", "to_the_nearest_spectators_Å": ["H3–F(l) 1.83", "H2–F(l) 1.85", "F4–F(l) 2.73"], "structure_Å": "O1 0.00 0.00 1.92; H2 0.43 -1.82 2.38; H3 -0.46 0.79 2.31; F4 1.27 -2.27 2.15; Ir(s) 0.00 0.05 0.00; Ir(s) 1.36 -2.32 -0.02; F(l) -1.34 2.35 1.91; F(l) -1.29 -2.30 1.91; F(l) 0.01 -4.68 1.88"}}, "doubts": ["Some of these results are doubtful; see the notes after them."], "notes_on_the_results": {"doubts": ["On the clean face, the new bond has already formed in the minimum before the top. DFT didn't follow the way there, so the barrier may be too low."]}, "run_times": ["a search for a fragment's layers with the learned potential PET-MAD (118 atoms): 2,085 s on 16 vCPUs (AMD EPYC).", "anneals by molecular dynamics, and relaxations with a learned potential, and not DFT (110 atoms): 94 s on one shared H100.", "relaxations with a learned potential, and not DFT (110 atoms): 1 s on one shared H100.", "rev-vdW-DF2 relaxation of a slab in our DFT code, 4 runs (110 atoms): 66 to 93 s each on 16 vCPUs (AMD EPYC).", "rev-vdW-DF2 single point on a slab in our DFT code, with a search for lower electronic states, 3 runs (110 to 114 atoms): 64 to 1,626 s each on 16 vCPUs (AMD EPYC, Intel Xeon).", "a search for a fragment's poses with the learned potential PET-MAD (99 atoms): 118 s on 16 vCPUs (AMD EPYC).", "a search for a step's saddles with the learned potential PET-MAD, 2 runs (100 to 114 atoms): 1,736 to 3,379 s each on 16 vCPUs (AMD EPYC).", "a search for a fragment's poses among spectators with the learned potential PET-MAD (113 atoms): 610 s on 16 vCPUs (Intel Xeon).", "rev-vdW-DF2 search for a saddle and its ends in our DFT code, with the learned potential PET-MAD choosing the steps (114 atoms): 1,059 s on 16 vCPUs (Intel Xeon).", "r²SCAN+rVV10 single point on a slab in our DFT code, with a search for lower electronic states, 2 runs (110 to 114 atoms): 309 s each on 16 vCPUs (AMD EPYC).", "optB88-vdW single point on a slab in our DFT code, with a search for lower electronic states, 2 runs (110 to 114 atoms): 61 to 102 s each on 16 vCPUs (AMD EPYC, Intel Xeon).", "RPBE single point on a slab in our DFT code, with a search for lower electronic states, 2 runs (110 to 114 atoms): 54 to 77 s each on 16 vCPUs (AMD EPYC).", "rev-vdW-DF2 force constants of an adsorbate by finite differences in our DFT code (114 atoms): 788 s on 16 vCPUs (AMD EPYC)."]}